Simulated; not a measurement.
{"formula": "C8H7NdO9", "space_group": "P-1", "property": "surface energy and band edges", "of": {"face": "(0 1 0)", "termination": "Nd, with HO3 at 0.67 Å beneath it as cut"}, "method": {"name": "r²SCAN+rVV10 on a slab, with HSE06 for the band edges that are marked so", "program": "our DFT code", "known_error": "In our tests on ten faces, ionisation energies were on average 0.4 eV off in HSE06 and 0.8 in r²SCAN, and up to 1.1 and 1.7 too low (MgO), and seven faces' affinities 0.3 and 0.4 eV off on average, and up to 0.9 and 1.2; the surface energy is untested."}, "notes": ["The band edges are the crystal's own, and leave out the face's states in the gap.", "The cut parts a slightly buckled plane of atoms, and a face that ends in the whole plane can have very different values.", "The cut breaks 12.4 Nd–O (2.38 to 2.64 Å) bonds per nm², for the two new faces together.", "The band edges leave out the 4f levels of Nd, which may really lie in the gap and set the ionisation energy or the affinity.", "The slab is bare and stoichiometric. A learned potential (PET-OMat) chose its cut and starting positions, from which r²SCAN+rVV10 relaxed it, with its middle held. A reconstruction may have been missed.", "The remaining notes are on the crystal's structure and ground state.", "Nd is calculated as trivalent, with its 4f electrons held in the core, so their moment and levels are left out. Its PAW file is pslibrary's, regenerated with an added f projector that was set by agreement with VASP.", "The gap in r²SCAN+rVV10 is usually too narrow, but the 4f levels that are left out, above all Pr's and Tb's, can really lie inside a wide gap, and make the real one narrower still."], "caution": "Some of these results are doubtful; see the notes after them.", "structure": {"cell": {"a": 7.014, "b": 7.972, "c": 9.227, "alpha": 67.77, "beta": 86.26, "gamma": 83.59}, "sites": [["Nd", "2i", 0.2463, 0.0058, 0.3669], ["H", "2i", 0.0445, 0.6765, 0.2444], ["H", "2i", 0.2355, 0.6988, 0.038], ["H", "2i", 0.253, 0.4578, 0.9045], ["H", "2i", 0.3307, 0.0879, 0.8633], ["H", "2i", 0.3571, 0.4457, 0.5848], ["H", "2i", 0.4205, 0.7712, 0.7249], ["H", "2i", 0.422, 0.358, 0.1704], ["C", "2i", 0.0331, 0.1964, 0.9981], ["C", "2i", 0.0818, 0.2897, 0.8274], ["C", "2i", 0.1126, 0.6455, 0.7027], ["C", "2i", 0.2001, 0.4557, 0.7961], ["C", "2i", 0.2353, 0.1257, 0.6405], ["C", "2i", 0.2558, 0.1968, 0.7667], ["C", "2i", 0.3585, 0.3748, 0.712], ["C", "2i", 0.4383, 0.6578, 0.234], ["O", "2i", 0.0624, 0.3122, 0.2822], ["O", "2i", 0.0754, 0.0967, 0.6047], ["O", "2i", 0.1401, 0.7773, 0.9506], ["O", "2i", 0.1587, 0.102, 0.0896], ["O", "2i", 0.2319, 0.7511, 0.6148], ["O", "2i", 0.3232, 0.7563, 0.2853], ["O", "2i", 0.388, 0.0993, 0.5668], ["O", "2i", 0.3939, 0.5933, 0.1367], ["O", "2i", 0.4678, 0.2288, 0.2166]], "relaxed_in": "r²SCAN+rVV10", "starting_structure": "a measured one from the Crystallography Open Database", "slab": {"atoms": 150, "thickness_A": 22.0, "surface_cell": {"a": 7.01, "b": 9.23, "gamma": 93.7}}}, "values": {"surface_energy_J_per_m2": 0.86, "ionisation_energy_eV": 6.04, "electron_affinity_eV": 1.27, "ionisation_energy_hse06_eV": 6.85, "electron_affinity_hse06_eV": 0.78, "gap_at_face_eV": 4.26, "filled_surface_states_above_valence_top_eV": 0.51, "tensile_surface_stress_averaged_over_directions_N_per_m": 0.6, "outer_atoms_move_out_from_slab_middle_A": {"Nd": -0.68}}, "ground_state": {"method": "r²SCAN+rVV10", "program": "our DFT code", "energy_above_hull_meV_per_atom": 126, "magnetic_order_without_4f_moments": "none"}, "notes_on_the_results": {"notes": ["Relaxing forms new H–O bonds of 1.04 Å.", "It moves O atoms by up to 1.1 Å, so the values are of a face that has rearranged, and may no longer end as it was cut.", "The surface stress isn't converged with thickness: a thinner slab gives 0.4 N/m."]}, "run_times": {"this_property": ["The learned potential PET-OMat, first guess at the structure, which DFT may not use (50 atoms): 25 s on 4 vCPUs (AMD EPYC).", "The learned potential PET-OMat, screening and relaxations of candidate slabs, 4 runs: from 5.3 min (at most 128 atoms, 1 face) to 16 min (at most 200 atoms, 4 faces) on 16 vCPUs (AMD EPYC), summing to 45 min.", "Our DFT code, r²SCAN+rVV10 relaxation in a fixed cell, 6 runs (cell with vacuum): from 48 s (100 atoms, 9 k-points, 10 steps) to 2.4 min (100 atoms, 6 k-points, 23 steps) on 16 vCPUs (AMD EPYC), summing to 8.2 min.", "Our DFT code, r²SCAN+rVV10 single point, 12 runs: from 10 s (50 atoms, 3×3×3 k-mesh) to 44 s (150 atoms, 9 k-points, cell with vacuum) on 16 vCPUs (AMD EPYC), summing to 4.8 min.", "Our DFT code, r²SCAN+rVV10 single point with band energies, 5 runs: from 7 s (50 atoms, 12 k-points, bands at 1 k-point) to 82 s (150 atoms, 9 k-points, bands at 20 k-points, cell with vacuum) on 16 vCPUs (AMD EPYC), summing to 4.0 min.", "Our DFT code, HSE06 single point, 4 runs: from 2.2 min (50 atoms, 12 k-points) to 77 min (100 atoms, 4 k-points, cell with vacuum) on 16 vCPUs (AMD EPYC), summing to 3.5 h.", "Together these used 72 vCPU-hours.", "These runs were for 3 cuts of its faces together."]}}